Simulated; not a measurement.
{"formula": "CaHfS3", "space_group": "Pnma", "property": "point defect", "of": {"defect": "N on S's site", "site": ["S", "4c", 0.4672, 0.25, 0.622]}, "method": {"name": "r²SCAN supercell at one k-point, searched from several starting structures in PBEsol, corrected for its size, and set against HSE06's band edges", "program": "VASP 6.6.1, with our DFT code for the band edges and the permittivity, and pydefect 0.10.1 for the correction", "known_error": "Twenty-four acceptors' levels were 0.26 eV from measured ones on average, and mostly too deep; formation energies were 0.5 eV off for Schottky and Frenkel pairs, nearly all in halides, and a like calculation of neutral oxygen vacancies was 0.8 eV off."}, "notes": ["N₂ is taken as no richer than at 1000 K and 1 bar, and all else is at 0 K.", "The remaining notes are on the crystal's structure and ground state.", "The gap in r²SCAN is typically 20 to 30% too narrow, by our tests."], "caution": "Some of these results are doubtful; see the notes after them.", "values": {"host_band_gap_eV": 2.34, "stable_charges": [3, -1], "transition_levels": [{"charges": "+3/-1", "above_valence_band_eV": 0.35, "below_conduction_band_eV": 1.99}], "formation_energy_with_fermi_level_at_valence_band_top_eV": {"+3": 1.28, "+2": 1.8, "+1": 2.54, "-1": 2.67}, "formation_energy_with_fermi_level_in_mid_gap_eV": 1.5, "growth_for_these_energies": {"favours_the_defect": "most", "chemical_potentials_from_elements_at_0_K_eV": {"N": -1.03, "S": -0.97}, "in_equilibrium_with": ["the phases into which the crystal would decompose, in its place", "N₂ gas at 1000 K and 1 bar", "solid HfS₂ from the Materials Project", "solid Hf₂N₂S (structure by analogy)"]}}, "structure": {"cell": {"a": 6.999, "b": 9.562, "c": 6.533}, "sites": [["Ca", "4c", 0.0908, 0.25, 0.4681], ["Hf", "4a", 0, 0, 0], ["S", "4c", 0.4672, 0.25, 0.622], ["S", "8d", 0.1911, 0.5616, 0.6841]], "relaxed_in": "r²SCAN", "starting_structure": "a calculated one from the Materials Project"}, "ground_state": {"method": "r²SCAN", "program": "our DFT code", "energy_above_hull_meV_per_atom": 30, "magnetic_order": "none"}, "notes_on_the_results": {"notes": ["Charges from +3 to −1 were calculated, in a supercell of 60 atoms whose images lie 9.6 Å apart. There, at one mean-value k-point, away from Γ, VASP relaxed 20 defect structures with PBEsol, and then, with r²SCAN, the best at each charge that the defect held. A relaxation stops, often at its first step in the second functional, once it is predicted to gain under 4 meV more in the first or 8 meV in the second, and that gain is counted. One that runs out of steps may have up to 50 meV left. The size correction (after Kumagai and Oba) uses a static permittivity of 32 to 34 by axis. Of two sites it is on the one that is lowest at a charge of −1, by 0.35 eV in PBEsol. Its other charges were started only there, and on another site its levels may differ.", "Aligned by the mean electrostatic potential, HSE06's valence-band top lies 0.33 eV below r²SCAN's, and its conduction-band bottom 0.17 eV above r²SCAN's, whose gap is 1.84 eV with the supercell's settings. These values leave out spin–orbit coupling, which narrows the ground state's gap by 0.06 eV. Unless it is said below, a deep level stays put while those edges move, so its depth changes by that edge's shift.", "The level (+3/−1) takes more than one electron at once (negative U), and there the charge +2 lies 0.18 eV higher, +1 lies 0.57 eV higher and 0 lies 0.28 eV higher with its hole self-trapped (and its self-interaction taken out).", "At a charge of −1, it has 2 Hf at 2.01 Å and 2 Ca at 2.67 to 2.70 Å, where S had 2 Hf at 2.53 Å and 2 Ca at 2.82 Å. At a charge of +3, it has 2 S at 1.81 Å, 1 Hf at 2.13 Å and 1 Ca at 2.40 Å, where S had 2 Hf at 2.53 Å and 2 Ca at 2.82 Å (of which 1 Ca is now 4.57 Å away and 1 Hf is now 4.49 Å away), and lies 2.2 Å off the site.", "At a charge of +1 it or the atoms near it can rearrange, but the best such structure that was found misses being stable by 0.57 eV where it comes nearest: it has 1 S at 1.76 Å, 1 Hf at 2.00 Å and 1 Ca at 2.35 Å, where S had 2 Hf at 2.53 Å and 2 Ca at 2.82 Å (of which 1 Ca is now 4.83 Å away and 1 Hf is now 3.71 Å away), and lies 1.9 Å off the site.", "These energies put the crystal 30 meV per atom above its competing phases of other formulas, which is within the functional's error, so it is taken as level with them, which narrows the chemical potentials' range or fixes them.", "These further numbers aren't settled. The distortion that traps the hole costs 0.77 eV, so that its light would peak at 1.50 eV.", "With the Fermi level at the valence-band top, the formation energy is 2.60 eV at a charge of 0. By these runs that charge is never stable.", "At a charge of +3 it has moved so far that it is really an interstitial beside a vacancy. Only the nearest neighbours are listed, so longer bonds may be left out."]}, "run_times": {"this_property": ["Our DFT code, r²SCAN single point (20 atoms, 24 k-points): 15 s on 4 vCPUs (AMD EPYC).", "Our DFT code, HSE06 single point with band energies (20 atoms, 24 k-points, bands at 4 k-points): 3.3 min on 16 vCPUs (AMD EPYC).", "Our DFT code, r²SCAN single point with band energies (20 atoms, 54 k-points, bands at 4 k-points): 21 s on 4 vCPUs (AMD EPYC).", "Our DFT code, r²SCAN DFPT Γ-point phonons, permittivity and Born charges with their ground state (20 atoms, 36 k-points, further k-points of its own for the field's response): 2.5 min on 16 vCPUs (AMD EPYC).", "pydefect, finite-size charge corrections, 30 runs: 2 to 4 s each on 4 vCPUs (AMD EPYC), summing to 85 s.", "Its runs, timed or not, include those on the perfect crystal, and any on an element, but not those behind its hull of competing phases."]}}